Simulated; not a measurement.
{"title": "A matched pair for the selective deposition of HfO₂: HfCp(NMe₂)₃, with no inhibitor, on Cu(111) and on Si₂N₂O", "precursor": "HfCp(NMe₂)₃ [(cyclopentadienyl)tris(dimethylamido)hafnium]", "series": ["Selective deposition: each precursor, with no inhibitor, on two surfaces. The first is bare Cu(111), and the second is amorphous Si₂N₂O with 1.7 NH₂, 3.4 OH and 3.4 NH per nm²", "Selective deposition: HfCp(NMe₂)₃ [(cyclopentadienyl)tris(dimethylamido)hafnium], with no inhibitor, on two surfaces. The first is bare Cu(111), and the second is each member in turn"], "method": "Plane-wave PAW DFT, on periodic slabs. Learned potentials quenched any glass and proposed the poses and paths, and r²SCAN+rVV10 refined the lowest, so it gives the structures, bond lengths and charges. The other functionals' energies are single points on those structures, with hybrids only where the slab has a gap. A lower pose or path may exist, and only a few sorts of first reaction were searched.", "known_errors": "Such calculations failed our test of whether they predict a measured selectivity. A kinetic rule, which we fixed beforehand, turned their energies into a call of growth on one surface, on the other, or with no selectivity. It was right for 22 of 50 published cases (44%), where always saying “no selectivity” is right for 25. Of the 25 selective cases it got 6 and had 3 backwards, and it called 9 of the other 25 selective. Where all the functionals agreed it was right for 19 of 38. On 24 further cases it got 11, as does that same guess. This tests the slabs, the energies and that rule together, and says nothing of any one energy's accuracy. The simpler comparisons of rates that are given here weren't tested themselves, and neither they nor the methods' agreement should be read as a forecast of whether or where a film grows. Each surface is one small, ideal patch, which is taken to stay as it is. A rate is that of the most reactive site that was found, however scarce, so a face with few such sites can seem as reactive as one with many. Steps, grain boundaries, dirt, later reactions, the precursor's decomposition in the gas and the growth of nuclei are left out, so a ratio of first steps' rates isn't a film's selectivity. This method's transition states missed our check against measurements: r²SCAN+rVV10 put 18 of 19, mostly of small molecules on silicon and metals, lower against the gas than experiments do, and was off by 0.38 eV on average (76% of their mean size, or 3.7 decades in a rate at 250 °C), and rev-vdW-DF2 by 0.30 eV (59%). A second check judged r²SCAN+rVV10's mean errors by pass marks that we fixed beforehand. Its measurements are mostly of small molecules, and its desorptions mostly of weakly bound ones, near 200 K. The 55 free-energy barriers to desorption from metals were 22% off, mostly too high, which passes, but is no better than guessing one value for all (rev-vdW-DF2 was 30% off, mostly too low, and misses). Without Au and Ag r²SCAN+rVV10's error is 32%, which would miss. The 31 on bare oxides and graphite were 18% off, which passes (rev-vdW-DF2 was 29% off, and misses). The 20 prefactors of desorption were 1.5 decades off, mostly too high, which only just passes, but is no better than guessing one value for all. The 16 free-energy barriers to a first reaction on metals were 26% off, mostly too low, which misses (rev-vdW-DF2 was 26% off, mostly too low, and misses). The 14 free-energy barriers to a layer's decomposition on metals were 51% off, mostly too high, which misses, and is no better than guessing one value for all (rev-vdW-DF2 was 50% off, and misses). The worst was four times too high, in a perfect layer that left its fragments no free site, and 3 more layers gave no value. The 10 chances that a precursor reacts at a collision were 4.2 decades off, too high in 8, which misses, and is no better than guessing one value for all (rev-vdW-DF2 was 4.0 decades off, too high in 8, and misses). About half of those references are our estimates from the dose that saturates a face, whereas the calculation is for its best site. The 12 chances that H₂ or CH₄ reacts at a collision with a metal were 1.6 decades off, too high in 12, which passes (rev-vdW-DF2 was 1.0 decades off, too high in 10, and passes). The 43 full layers' densities were 27% off, which misses. On metals the outcome was right for 42 of 43 molecules that react on heating, and 18 of 27 that leave whole, which misses. Another 5 of its slowest cases hadn't ended. No rate was checked for a precursor of Mo, Ru or Hf, on a native oxide, or for any precursor on a layer. The Si₂N₂O slab isn't in its lowest form. The values here count from the slab as it was prepared, unless they say otherwise.", "definitions": "Energies are electronic ones, in eV, with no zero-point term. A binding energy, a top and a reaction energy count from the surface and the molecule apart, and are negative where they lie lower. A reaction's top is its highest saddle, or what stands in for one, and its products may lie higher still. Its barrier is that top above the whole molecule's bound state, as it's given. No barrier was searched between that state and the gas or a path's start, so the desorption barrier is taken as the binding's size. A reaction's values are those of the site where its path was followed, and its product may lie lower at another. A table of the fastest reaction's rates takes each method's own fastest at each temperature. A star marks what is bound to the surface, and ·H a molecule or ligand that has taken up a hydrogen.", "rates": {"about": "Rates are by transition-state theory, from each named method's energies on r²SCAN+rVV10's structures, with a value for each temperature. The spread is the range of the methods' logarithms. rev-vdW-DF2 and optB88-vdW are close kin, so their agreement shows little. Gases are ideal, with their translation, rigid rotation, symmetry number and spin. Calculated vibrations are r²SCAN+rVV10's harmonic ones, of the whole molecule and of the surface's light atoms that it engages. A small imaginary one counts as real, and any under 50 cm⁻¹ is raised to that. Estimated vibrations come from a rule of ours, which turns a gas's rigid motions into soft vibrations and is fitted to calculated ones, so their prefactors are only typical ones. On 919 calculated states, most of them outside that fit, it misses the free energy's thermal part by 12% on average (about 13-fold in a rate at 280 °C), and by far more with bulky ligands, so it's shifted to match a like calculated state where there is one. Every site is taken to cover 0.2 nm², to match the calculated one, to ignore its neighbours and to trap each molecule that strikes it while it's empty. Desorption follows from that by detailed balance. “At once” marks a constant over kT/h, about 10¹³ s⁻¹, where this theory fails and no spread is given. A reaction's rate is how fast an unreacted site is converted for good, if that were its only reaction. A product can fall back until its by-product leaves, or until a further step uses it up, which is assumed to take a second. Only the time that a site spends unreacted is counted, so a rate can exceed that step's. An H atom that splits off an arriving molecule on a metal is assumed not to return. The rate includes the wait for a molecule, so it can't exceed the collisions, and methods that all reach that limit may still differ on the barrier. Tunnelling, other conformers and a weakly bound molecule's free gliding are left out, so the spread isn't the whole error. These are single steps on an ideal face, and not rates of growth.", "celsius": [150, 250, 350], "pressures_Pa": {"precursor": 10}}, "surfaces": {"Cu(111)": {"is": "bare Cu(111)", "work_function_eV": {"r²SCAN+rVV10": 4.93}}, "Si₂N₂O": {"is": "amorphous Si₂N₂O with 1.7 NH₂, 3.4 OH and 3.4 NH per nm²", "note": "This is one patch of 1.2 nm² of one glass, whose sites differ from each other and from other patches'. Its top has tetrahedra that share an edge, which may be unusually reactive.", "slab's_band_edges_from_the_vacuum_eV": {"r²SCAN+rVV10": {"highest_filled": -5.58, "lowest_empty": -1.13}, "HSE06-D3(BJ)": {"highest_filled": -6.24, "lowest_empty": -1.03}}}}, "precursor_on_the_clean_surfaces": {"Cu(111)": {"cell": "0.88 nm², 64 atoms before the gas, 4×4 k-points and 510 eV", "doubts": ["Some of these results are doubtful; see the notes after them."], "whole_molecule": {"held_by": "3 bonds between its N and the face's Cu and 3 bonds between its Hf and the face's Cu", "shortest_distances_Å": {"its N to the face's Cu": 2.24, "its Hf to the face's Cu": 3.09}, "its_most_stretched_bond": "Hf–N, by 4%", "bader_charge_of_the_bound_molecule_e": 0.0, "binding_energy_eV": {"r²SCAN+rVV10": -1.37, "rev-vdW-DF2": -0.8, "optB88-vdW": -1.01, "spread": "0.57 eV (42%)"}, "vibrations": "calculated", "desorption": {"log10_prefactor_per_second_at_250_C": 21.4, "log10_rate_constant_per_second": {"r²SCAN+rVV10": [5.9, 8.9, 10.8], "rev-vdW-DF2": [12.6, "at once", "at once"], "optB88-vdW": [10.1, 12.3, "at once"], "spread": [6.7, null, null]}}}, "fastest_reaction_by_r²SCAN+rVV10_at_250_C": {"equation": "HfCp(NMe₂)₃ → C₁₁H₂₂HfN₃* + H*, by C–H scission", "doubts": ["Some of these results are doubtful; see the notes after them."], "sort": "scission of one of its C–H bonds", "lengths_at_its_top_Å": {"C–H, parting": 1.83}, "bader_charge_of_the_gas's_atoms_at_its_end_e": 0.03, "barrier_eV": {"r²SCAN+rVV10": 0.72, "rev-vdW-DF2": 0.46, "optB88-vdW": 0.47, "spread": "0.26 eV (36%)"}, "top_eV": {"r²SCAN+rVV10": -0.64, "rev-vdW-DF2": -0.34, "optB88-vdW": -0.53, "spread": "0.30 eV (47%)"}, "reaction_energy_eV": {"r²SCAN+rVV10": -0.87, "rev-vdW-DF2": -0.5, "optB88-vdW": -0.7, "spread": "0.37 eV (43%)"}, "vibrations": "calculated", "log10_prefactor_per_second_at_250_C": 15.0, "notes_on_the_results": {"doubts": ["By r²SCAN+rVV10 at 250 °C its H could return within a second, so its rate holds only if that H is carried off."]}}, "log10_rate_of_the_fastest_reaction_per_site_per_second": {"r²SCAN+rVV10": [4.1, 3.9, 3.3], "rev-vdW-DF2": [2.5, 1.6, 0.9], "optB88-vdW": [4.0, 3.3, 2.5], "spread": [1.6, 2.3, 2.4]}, "other_reactions": [{"equation": "HfCp(NMe₂)₃ → Hf(C₅H₅)(NMe₂)₂* + NMe₂*", "doubts": ["Some of these results are doubtful; see the notes after them."], "r²SCAN+rVV10": {"top_eV": -0.77, "reaction_energy_eV": -1.3}, "notes_on_the_results": {"doubts": ["At 250 °C its product mostly falls back.", "On its path the molecule comes near its periodic image, so the values include that contact."]}}, {"equation": "HfCp(NMe₂)₃ → Hf(NMe₂)₃* + C₅H₅*", "doubts": ["Some of these results are doubtful; see the notes after them."], "r²SCAN+rVV10": {"top_eV": -0.23, "reaction_energy_eV": -1.75}, "notes_on_the_results": {"doubts": ["Another proposed path, which might be lower, came to nothing in DFT.", "On its path the molecule comes near its periodic image, so the values include that contact.", "Its reaction energy is that of a lower form of the product, to which no way was calculated."]}}], "notes_on_the_results": {"doubts": ["The bound molecule comes within 2.3 Å of its periodic image, so its energy includes that contact."]}}, "Si₂N₂O": {"cell": "1.18 nm², 115 atoms before the gas, 1×1 k-points and 540 eV", "whole_molecule": {"held_by": "1 hydrogen bond between its N and the face's H", "shortest_distances_Å": {"its N to the face's H": 1.7}, "its_most_stretched_bond": "Hf–N, by 3%", "bader_charge_of_the_bound_molecule_e": 0.09, "binding_energy_eV": {"r²SCAN+rVV10": -1.01, "rev-vdW-DF2": -0.87, "optB88-vdW": -1.14, "HSE06-D3(BJ)": -1.06, "ωB97M-V": -1.03, "spread": "0.27 eV (27%)"}, "vibrations": "calculated", "desorption": {"log10_prefactor_per_second_at_250_C": 19.5, "log10_rate_constant_per_second": {"r²SCAN+rVV10": [8.6, 10.7, 12.1], "rev-vdW-DF2": [10.2, 12.0, "at once"], "optB88-vdW": [7.0, 9.4, 11.0], "HSE06-D3(BJ)": [8.0, 10.2, 11.6], "ωB97M-V": [8.3, 10.5, 11.9], "spread": [3.2, 2.6, null]}}}, "fastest_reaction_by_r²SCAN+rVV10_at_250_C": {"equation": "O–H* + HfCp(NMe₂)₃ → O–Hf(C₅H₅)(NMe₂)₂* + HNMe₂", "sort": "exchange of its NMe₂ with the face's O–H", "lengths_at_its_top_Å": {"O–H, parting": 1.27, "H–N, forming": 1.23, "Hf–O, forming": 3.4}, "barrier_eV": {"r²SCAN+rVV10": 0.09, "rev-vdW-DF2": 0.08, "optB88-vdW": 0.08, "HSE06-D3(BJ)": 0.11, "ωB97M-V": 0.14, "spread": "0.06 eV"}, "top_eV": {"r²SCAN+rVV10": -0.92, "rev-vdW-DF2": -0.79, "optB88-vdW": -1.06, "HSE06-D3(BJ)": -0.95, "ωB97M-V": -0.89, "spread": "0.27 eV (29%)"}, "reaction_energy_with_the_by_product_in_the_gas_eV": {"r²SCAN+rVV10": -1.54, "rev-vdW-DF2": -1.39, "optB88-vdW": -1.63, "HSE06-D3(BJ)": -1.71, "ωB97M-V": -1.64, "spread": "0.32 eV (21%)"}, "desorption_barrier_of_the_by_product_eV": {"r²SCAN+rVV10": 0.43, "rev-vdW-DF2": 0.27, "optB88-vdW": 0.38, "HSE06-D3(BJ)": 0.28, "ωB97M-V": 0.46, "spread": "0.19 eV (44%)"}, "vibrations": "calculated", "log10_prefactor_per_second_at_250_C": 12.6}, "log10_rate_of_the_fastest_reaction_per_site_per_second": {"r²SCAN+rVV10": [4.1, 4.1, 3.8], "rev-vdW-DF2": [4.1, 3.9, 3.1], "optB88-vdW": [4.1, 4.1, 4.0], "HSE06-D3(BJ)": [4.1, 4.1, 3.9], "ωB97M-V": [4.1, 4.0, 3.7], "spread": [0.0, 0.2, 0.9]}, "other_reactions": [{"equation": "N–H* + HfCp(NMe₂)₃ → N–Hf(C₅H₅)(NMe₂)₂* + HNMe₂", "doubts": ["Some of these results are doubtful; see the notes after them."], "r²SCAN+rVV10": {"top_eV": -0.4, "reaction_energy_with_the_by_product_in_the_gas_eV": -0.88}, "notes_on_the_results": {"doubts": ["Another proposed path, which might be lower, came to nothing in DFT."]}}, {"equation": "O–H* + HfCp(NMe₂)₃ → O–Hf(NMe₂)₃* + CpH", "r²SCAN+rVV10": {"top_eV": -0.06, "reaction_energy_with_the_by_product_in_the_gas_eV": -0.66}}]}}, "comparison": {"about": "These are calculated steps on ideal slabs, and no forecast of whether or where a film grows, even where the methods agree. A rule that we built on such steps called 22 of 50 published cases of selective deposition rightly (44%), where always saying “no selectivity” gets 25. What follows comes from the same states as the rates above. The precursor's uptake is how often an empty site gains it for at least a second. Where the bound molecule stays that long, every collision is assumed to count, less any that a calculated saddle before that state turns back. Otherwise it's the collisions times the chance of its likeliest reaction that leaves its central atom there. It has a range where a product can fall back or carry that atom off, or where the whole molecule, if it ignored its neighbours, would fill most sites but leaves within a second, as the further step that uses that state up takes a second or no time. Where r²SCAN+rVV10 has a by-product leave within that second, its calculated exit is the further step, and gives no range.", "log10_of_the_precursor's_uptake_on_Cu(111)_over_that_on_Si₂N₂O": {"r²SCAN+rVV10": [0.0, -0.1, -0.5], "rev-vdW-DF2": [-1.6, -2.3, -2.2], "optB88-vdW": [-0.1, -0.8, -1.6], "spread": [1.6, 2.2, 1.7]}, "at_250_C": "By r²SCAN+rVV10, on Cu(111) the precursor is taken up by reacting (HfCp(NMe₂)₃ → C₁₁H₂₂HfN₃* + H*, by C–H scission), at about 10^4 s⁻¹. On Cu(111) that holds only if the H that it loses doesn't return, which is unlikely unless it reacts further, as the step is uphill in free energy even with that H gone as H₂. On Si₂N₂O the precursor is taken up by reacting (O–H* + HfCp(NMe₂)₃ → O–Hf(C₅H₅)(NMe₂)₂* + HNMe₂), at about 10^4 s⁻¹. Its calculated uptake is within tenfold on the two by r²SCAN+rVV10 and optB88-vdW, but at least tenfold faster on Si₂N₂O by rev-vdW-DF2. It's over 1 s⁻¹ on both by all 3 methods."}, "run_times": {"about": "Measured hours of all the calculations that this pair draws on, most of which other records share. A card is a GPU.", "programs": ["dft", "dft", "PET-MAD-S 1.6.0", "dft-python", "simple-dftd3 1.7"], "r²SCAN+rVV10": {"core_hours": 1017.97}, "rev-vdW-DF2": {"core_hours": 48.06}, "optB88-vdW": {"core_hours": 43.34}, "HSE06-D3(BJ)": {"core_hours": 12.53}, "ωB97M-V": {"core_hours": 84.79, "card_hours": 0.01}, "searches, and other runs": {"core_hours": 309.01, "card_hours": 0.15}}}